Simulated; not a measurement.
{"material": "amorphous In₆₀Sn₃₀Zn₁₀ oxide", "nominal_atomic_percent": {"In": 23.08, "O": 61.54, "Sn": 11.54, "Zn": 3.85}, "how_its_cells_were_made": "The learned potential PET-MAD-S 1.6 cooled 6 melts of about 104 atoms (starting temperature 3700 to 4000 K) at 81 to 260 K/ps, with its pressure corrected to DFT's, to 45% of their starting temperature, and then to 300 K in a few ps. VASP, in r²SCAN+rVV10 without spin, then relaxed each glass's atoms and volume at 0 K. Springs kept the hot anions from pairing. So fast a quench leaves more disorder than a real glass has, and the composition may really crystallise or unmix.", "cell": "Number 1 of 6. One cell's values scatter about the glass's.", "atoms_in_the_cell": {"In": 24, "O": 64, "Sn": 12, "Zn": 4}, "structure": {"method": "A learned potential's quench, last relaxed in r²SCAN+rVV10 by our DFT code.", "cubic_cell_side_angstrom": 11.124, "positions_angstrom": {"In": [[10.97, 8.38, 10.06], [11.01, 5.56, 0.48], [8.22, 10.77, 10.53], [9.78, 9.48, 2.16], [5.44, 4.61, 8.39], [7.29, 1.29, 7.78], [1.75, 1.41, 5.57], [6.44, 6.74, 5.53], [10.41, 2.53, 10.26], [4.06, 6.13, 3.39], [9.01, 3.37, 1.64], [6.11, 8.71, 2.1], [8.25, 6.33, 2.69], [10.95, 0.36, 8.1], [0.94, 1.15, 2.06], [7.23, 0.89, 2.51], [4.7, 2.12, 6.17], [6.29, 10.07, 5.25], [7.48, 3.79, 4.98], [9.5, 0.92, 4.65], [2.36, 0.84, 9.9], [2.81, 4.12, 0.43], [2.51, 6.28, 6.25], [9.96, 3.08, 6.99]], "O": [[2.76, 2.78, 6.76], [5.54, 3.17, 4.53], [5.65, 3.55, 10.51], [10.46, 3.99, 5.06], [5.67, 2.65, 7.91], [0.24, 0.71, 10.15], [4.54, 8.85, 0.49], [7.37, 4.65, 1.77], [10.27, 7.71, 6.12], [8.26, 2.16, 6.07], [4.21, 9.1, 8.42], [7.77, 10.94, 4.14], [2.14, 9.84, 10.25], [4.11, 5.72, 10.81], [5.78, 0.35, 6.6], [1.56, 7.54, 8.97], [3.01, 7.77, 2.58], [8.18, 8.37, 2.7], [0.0, 9.43, 8.15], [4.53, 4.59, 1.98], [9.82, 9.76, 0.1], [10.89, 1.34, 6.25], [1.5, 5.2, 1.86], [1.37, 4.97, 10.16], [6.08, 6.86, 3.4], [3.63, 1.3, 4.42], [0.97, 7.76, 0.69], [1.65, 10.6, 4.76], [7.28, 8.55, 6.32], [0.34, 2.75, 8.44], [10.09, 5.12, 2.45], [6.96, 9.03, 9.79], [7.92, 1.69, 0.52], [5.07, 9.75, 3.64], [9.3, 5.0, 7.42], [0.86, 2.29, 3.82], [0.9, 6.15, 4.55], [8.76, 2.51, 8.81], [2.73, 2.42, 1.65], [1.99, 8.37, 6.31], [10.24, 0.27, 2.75], [4.26, 0.44, 10.71], [9.93, 10.15, 5.72], [8.36, 5.77, 4.77], [2.88, 4.32, 4.05], [4.28, 6.71, 5.38], [6.69, 7.05, 0.74], [6.85, 10.46, 1.1], [2.24, 10.61, 1.97], [6.49, 0.45, 9.61], [2.88, 2.83, 9.79], [3.49, 5.31, 8.07], [0.04, 8.49, 3.36], [6.95, 5.62, 9.63], [9.16, 7.75, 8.77], [5.47, 1.83, 1.95], [8.8, 10.82, 8.25], [10.97, 2.68, 1.14], [2.05, 0.14, 7.84], [0.96, 5.2, 7.05], [8.39, 2.48, 3.43], [6.46, 5.0, 6.6], [9.56, 7.07, 0.16], [9.49, 4.33, 10.76]], "Sn": [[0.44, 9.08, 5.19], [1.96, 3.91, 8.31], [5.14, 9.87, 9.97], [0.81, 4.28, 3.59], [2.59, 8.96, 0.93], [7.87, 7.33, 10.25], [2.21, 9.25, 8.16], [4.09, 2.85, 3.12], [5.88, 5.2, 0.54], [10.33, 5.79, 5.89], [5.82, 1.69, 11.09], [9.1, 9.02, 7.22]], "Zn": [[3.3, 10.5, 3.67], [1.18, 7.09, 2.71], [2.83, 6.45, 9.7], [8.49, 4.5, 9.09]]}}, "density": {"method": "The volume that VASP's r²SCAN+rVV10 gave after the learned potential's quench.", "known_error": "It was 4% from the measured density (root mean square) in 45 oxide glasses and dense films.", "g_per_cm3": 6.59}, "thermal_conductivity": {"method": "Calculated by the harmonic theory of Allen and Feldman, in r²SCAN+rVV10 without spin, by our plane-wave PAW DFT code. That relaxed the cell's atoms again at its volume, to 0.003 eV/Å, and found its force constants by perturbation theory, at 500 eV and Γ. They were interpolated to 4×4×4 wavevectors, with the long-ranged forces of the Born charges. A mode's diffusivity sums its couplings to the others by the heat flux, and we gave that sum's delta function a Gaussian's standard deviation of 0.95 meV, which is four spacings of the lower half of the modes. The modes have Bose–Einstein statistics, and the structure is frozen at every temperature. Anharmonicity, the long free paths of sound waves, any electrons' heat and a film's interfaces are left out.", "known_error": "It usually reads low, and it failed its check on films. For about 55 bulk oxide glasses at room temperature, it gave a median 0.8 of the measured value, and 0.65 to 1.1 for eight in ten. About a quarter of those were measured as diffusivities, which we multiplied by our own heat capacities. For 19 oxide and nitride films the median was 0.8 too, but that range was 0.5 to 1.6, and it predicted the changes between one laboratory's films no better than assuming none. In–Zn and In–Ga–Zn oxides read 0.45 to 0.75, and no oxide of Hf or Zr could be checked. Other temperatures are nearly unchecked, and the cold values can be much lower still, as Si₃N₄'s was at 100 K.", "at_300_k_w_per_m_k": 0.752, "along_x_y_and_z_at_300_k_w_per_m_k": [0.771, 0.736, 0.747], "by_temperature_w_per_m_k": {"100 K": 0.432, "150 K": 0.56, "200 K": 0.648, "250 K": 0.709, "300 K": 0.752, "400 K": 0.803, "500 K": 0.831, "600 K": 0.847}}, "dielectric_response": {"method": "Perturbation theory in r²SCAN+rVV10 by our DFT code, on a shifted 2×2×2 mesh, with the ions' part from the harmonic modes at Γ. One soft mode can dominate that part in a cell.", "known_error": "These weren't themselves checked against measurements. In 356 oxide cells both constants were a median 2% above those of a method in VASP, whose static constant erred by about 25% against measured oxides. That one was 1.6 to 1.8 times too high for five of nine films with much La or Zr, and only 0.4 to 0.6 of the four highest measured constants, those of Nb₂O₅, SrTa₂O₆, LaLuO₃ and a bismuth borate.", "electronic_dielectric_constant": 4.41, "static_dielectric_constant": 15.7, "mean_born_charges_e": {"In": 3.24, "O": -2.11, "Sn": 4.06, "Zn": 2.15}}, "notes_on_the_results": {"remarks": ["2 of the 6 melts showed Bragg peaks at first, and ended amorphous only when cooled again, faster."]}, "run_times": ["r²SCAN+rVV10 relaxation, perturbation theory with a field and Allen–Feldman sums in our DFT code (104 atoms): 725 s on 16 vCPUs (AMD EPYC)."]}